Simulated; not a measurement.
{"material": "amorphous Si₇₅Al₂₅ oxynitride with 51% N", "nominal_atomic_percent": {"Al": 10.02, "N": 30.55, "O": 29.35, "Si": 30.07}, "how_its_cells_were_made": "The learned potential PET-MAD-S 1.6 cooled 6 melts of about 99 atoms (starting temperature 3700 to 4300 K) at 82 to 94 K/ps, with its pressure corrected to DFT's, to 45% of their starting temperature, and then to 300 K in a few ps. VASP, in r²SCAN+rVV10 without spin, then relaxed each glass's atoms and volume at 0 K. Springs kept the hot anions from pairing. So fast a quench leaves more disorder than a real glass has, and the composition may really crystallise or unmix.", "cell": "Number 1 of 6. One cell's values scatter about the glass's.", "atoms_in_the_cell": {"Al": 10, "N": 30, "O": 30, "Si": 30}, "structure": {"method": "A learned potential's quench, last relaxed in r²SCAN+rVV10 by our DFT code.", "cubic_cell_side_angstrom": 10.496, "positions_angstrom": {"Al": [[8.23, 5.05, 10.1], [0.77, 6.43, 2.58], [0.89, 6.34, 9.96], [8.62, 7.42, 0.83], [6.08, 0.12, 3.74], [10.1, 2.5, 10.48], [3.13, 7.54, 0.28], [6.14, 6.86, 7.66], [8.51, 9.75, 8.77], [7.68, 1.21, 6.29]], "N": [[7.79, 0.9, 8.11], [4.21, 8.94, 0.69], [7.24, 1.13, 2.7], [4.64, 8.06, 7.89], [9.29, 9.55, 2.75], [8.14, 4.56, 3.59], [10.27, 2.56, 8.56], [1.27, 1.01, 6.64], [3.52, 1.05, 0.81], [5.29, 0.21, 9.02], [10.26, 10.05, 8.36], [6.99, 5.12, 0.99], [2.22, 5.14, 9.37], [1.34, 2.22, 0.45], [0.49, 4.61, 2.89], [1.96, 8.88, 7.05], [5.59, 8.91, 3.29], [2.7, 6.16, 6.79], [7.29, 8.78, 7.68], [9.01, 1.02, 0.61], [7.61, 10.35, 4.97], [1.94, 7.79, 9.2], [6.81, 7.77, 0.95], [4.68, 4.14, 5.59], [6.51, 7.53, 5.65], [0.54, 10.11, 4.72], [4.94, 5.16, 8.21], [4.42, 6.24, 0.16], [1.5, 2.49, 4.65], [4.96, 1.43, 4.36]], "O": [[6.98, 4.93, 6.42], [0.76, 7.67, 3.74], [9.57, 6.36, 10.14], [2.01, 3.66, 7.06], [5.44, 10.36, 6.46], [6.02, 6.26, 3.22], [1.62, 6.83, 1.1], [3.67, 1.8, 6.63], [8.32, 4.2, 8.63], [2.19, 10.47, 9.32], [9.33, 3.95, 6.14], [2.51, 4.98, 4.31], [6.66, 2.11, 10.38], [2.88, 3.34, 2.37], [4.12, 6.93, 4.75], [9.62, 1.62, 3.76], [5.94, 2.68, 7.73], [3.98, 3.52, 10.39], [5.69, 3.68, 3.04], [9.49, 1.39, 6.21], [6.97, 6.38, 9.27], [9.3, 3.94, 0.86], [7.07, 2.74, 5.26], [6.13, 10.38, 0.93], [9.16, 8.25, 5.28], [0.17, 5.28, 7.87], [9.09, 8.98, 0.07], [9.44, 6.42, 2.13], [0.88, 10.06, 1.02], [3.2, 10.15, 5.11]], "Si": [[5.6, 9.46, 7.84], [4.6, 10.47, 0.08], [0.22, 1.31, 4.95], [6.1, 6.41, 0.22], [2.96, 2.71, 0.87], [3.0, 7.65, 7.63], [1.31, 9.31, 8.57], [3.56, 5.55, 5.39], [5.68, 8.8, 1.59], [5.59, 4.15, 7.1], [7.34, 1.16, 1.04], [5.44, 3.02, 4.48], [9.76, 10.07, 1.14], [10.35, 1.13, 7.67], [4.29, 0.68, 5.67], [9.65, 3.96, 7.78], [7.98, 4.19, 5.3], [1.78, 9.99, 5.85], [6.43, 1.56, 8.83], [1.79, 3.76, 3.51], [9.41, 4.71, 2.39], [6.67, 4.92, 2.65], [2.21, 2.36, 6.22], [5.59, 7.45, 4.25], [10.19, 8.8, 4.1], [1.91, 0.63, 0.3], [1.8, 5.07, 7.76], [3.93, 4.97, 9.61], [7.68, 8.71, 5.86], [8.52, 0.43, 3.52]]}}, "density": {"method": "The volume that VASP's r²SCAN+rVV10 gave after the learned potential's quench.", "known_error": "It was 4% from the measured density (root mean square) in 45 oxide glasses and dense films.", "g_per_cm3": 2.89}, "thermal_conductivity": {"method": "Calculated by the harmonic theory of Allen and Feldman, in r²SCAN+rVV10 without spin, by our plane-wave PAW DFT code. That relaxed the cell's atoms again at its volume, to 0.003 eV/Å, and found its force constants by perturbation theory, at 500 eV and Γ. They were interpolated to 4×4×4 wavevectors, with the long-ranged forces of the Born charges. A mode's diffusivity sums its couplings to the others by the heat flux, and we gave that sum's delta function a Gaussian's standard deviation of 1.7 meV, which is four spacings of the lower half of the modes. The modes have Bose–Einstein statistics, and the structure is frozen at every temperature. Anharmonicity, the long free paths of sound waves, any electrons' heat and a film's interfaces are left out.", "known_error": "It usually reads low, and it failed its check on films. For about 55 bulk oxide glasses at room temperature, it gave a median 0.8 of the measured value, and 0.65 to 1.1 for eight in ten. About a quarter of those were measured as diffusivities, which we multiplied by our own heat capacities. For 19 oxide and nitride films the median was 0.8 too, but that range was 0.5 to 1.6, and it predicted the changes between one laboratory's films no better than assuming none. In–Zn and In–Ga–Zn oxides read 0.45 to 0.75, and no oxide of Hf or Zr could be checked. Other temperatures are nearly unchecked, and the cold values can be much lower still, as Si₃N₄'s was at 100 K.", "at_300_k_w_per_m_k": 1.24, "along_x_y_and_z_at_300_k_w_per_m_k": [1.3, 1.21, 1.22], "by_temperature_w_per_m_k": {"100 K": 0.487, "150 K": 0.766, "200 K": 0.974, "250 K": 1.13, "300 K": 1.24, "400 K": 1.4, "500 K": 1.49, "600 K": 1.55}}, "dielectric_response": {"method": "Perturbation theory in r²SCAN+rVV10 by our DFT code, on a shifted 2×2×2 mesh, with the ions' part from the harmonic modes at Γ. One soft mode can dominate that part in a cell.", "known_error": "These weren't themselves checked against measurements. In 356 oxide cells both constants were a median 2% above those of a method in VASP, whose static constant erred by about 25% against measured oxides. That one was 1.6 to 1.8 times too high for five of nine films with much La or Zr, and only 0.4 to 0.6 of the four highest measured constants, those of Nb₂O₅, SrTa₂O₆, LaLuO₃ and a bismuth borate.", "electronic_dielectric_constant": 3.25, "static_dielectric_constant": 7.35, "mean_born_charges_e": {"Al": 2.84, "N": -2.23, "O": -1.93, "Si": 3.21}}, "run_times": ["r²SCAN+rVV10 relaxation, perturbation theory with a field and Allen–Feldman sums in our DFT code (100 atoms): 275 s on 16 vCPUs (AMD EPYC)."]}